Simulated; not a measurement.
{"formula": "CsTlAg2Cl4", "space_group": "I222", "property": "electric field gradients and quadrupole couplings", "method": {"name": "r²SCAN+rVV10", "program": "dft", "known_error": "In our tests on 74 crystals, 83 quadrupole couplings of various elements lay typically 10% from the measured ones, and within 25% four times in five, though small ones can be far off."}, "notes": ["The gradients are for atoms at rest. Vzz is the tensor's principal value of largest size. A coupling is the size of eQVzz/h, for the isotope's tabulated quadrupole moment Q (Stone, IAEA, INDC(NDS)-0833, 2021).", "Spin–orbit coupling is left out, which can move the gradients at and beside Tl. In our tests it moved some heavy elements' by next to nothing, and Bi's in Bi₂Se₃ by over half.", "We haven't compared a gradient at Tl with measurement, so the known error doesn't cover it.", "The remaining notes are on the crystal's structure and ground state.", "r²SCAN+rVV10 puts Cu's and Ag's filled d levels too high, so such a compound's gap is typically 1 to 2 eV too narrow, and can close."], "structure": {"cell": {"a": 7.566, "b": 7.807, "c": 8.001}, "sites": [["Cs", "2a", 0, 0, 0], ["Tl", "2c", 0, 0, 0.5], ["Ag", "4j", 0, 0.5, 0.192], ["Cl", "8k", 0.2274, 0.2903, 0.7776]], "relaxed_in": "r²SCAN+rVV10", "starting_structure": "a calculated one from the Alexandria database"}, "values": {"sites": {"Cs": {"Vzz_1e21_V_per_m2": 2.6, "asymmetry": 0.54, "isotope": "133Cs", "quadrupole_coupling_size_MHz": 0.215, "highest_NQR_line_MHz": 0.045}, "Tl": {"Vzz_1e21_V_per_m2": -3.29, "asymmetry": 0.03}, "Ag": {"Vzz_1e21_V_per_m2": -16.7, "asymmetry": 0.36}, "Cl": {"Vzz_1e21_V_per_m2": 10.8, "asymmetry": 0.36, "Vzz_axis": "towards a neighbouring Ag", "isotope": "35Cl", "quadrupole_coupling_size_MHz": 21.4, "highest_NQR_line_MHz": 10.9}}}, "ground_state": {"method": "r²SCAN+rVV10", "program": "dft", "energy_above_hull_meV_per_atom": 56, "magnetic_order": "none"}, "notes_on_the_results": {"notes": ["By Löwdin's projections, Cl's p orbital along the axis of Vzz holds 1.76 electrons, and the two across it 1.86 each on average. These counts move charge from anions to cations, so they compare only between sites with like neighbours, and to about 0.03 electron. In our tests an imbalance of under 0.2 electron followed the gradient poorly."]}, "run_times": {"this_property": ["r²SCAN+rVV10 single point with electric field gradients (8 atoms, 192 k-points): 25 s on 4 vCPUs (Intel Xeon).", "r²SCAN+rVV10 single point (8 atoms, 192 k-points): 46 s on 4 vCPUs (Intel Xeon).", "Together these used 4.7 vCPU-minutes."]}}